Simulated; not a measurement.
{"formula": "Cu3Si", "space_group": "Pm-3m", "property": "pair of antisites", "of": {"defect": "Cu and Si on each other's sites", "charge": 0}, "method": {"name": "r²SCAN supercell, relaxed in a fixed cell", "program": "dft", "known_error": "It wasn't checked against measurement; in our tests larger cells changed it by up to 0.52 eV, and may change it by more where the two atoms aren't neighbours or leave their sites."}, "notes": ["Two nearby atoms of unlike elements, from among Cu and Si, were exchanged in a supercell of 64 atoms that repeats every 10.2 Å, and all atoms were relaxed in the fixed cell."], "caution": "The crystal's structure or ground state is in some doubt; see the notes after the results.", "values": {"energy_to_exchange_two_nearby_atoms_eV": 0.62}, "structure": {"cell": {"a": 3.596}, "sites": [["Cu", "3c", 0, 0.5, 0.5], ["Si", "1a", 0, 0, 0]], "relaxed_in": "r²SCAN", "starting_structure": "a calculated one from the Alexandria database"}, "ground_state": {"method": "r²SCAN", "program": "dft", "energy_above_hull_meV_per_atom": 36, "magnetic_order": "none"}, "notes_on_the_results": {"notes": ["The pair is Cu–Si (2.54 Å), whose exchange takes 0.62 eV.", "The mean distance to the atoms that were nearest to each site goes from 2.54 to 2.55 Å with Si on Cu's site (9 Cu and 3 Si, which end at 2.45 to 2.68 Å) and from 2.54 to 2.55 Å with Cu on Si's site (1 Si and 11 Cu).", "The final run's finer k-points lowered the swap's energy by 0.15 eV, which is included. A learned potential (PET-OMat) gave DFT its first guess, and found no other low minimum by pushing the atoms around this pair, leaving aside any in which it goes back.", "The remaining notes are on the crystal's structure and ground state.", "Another structure of this formula, one built by analogy in space group Pmmn, lies 24 meV per atom below the crystal."]}, "run_times": {"this_property": ["The learned potential PET-OMat, relaxations of a supercell with an antisite pair (64 atoms, 1 defect position): 26 s on 16 vCPUs (AMD EPYC).", "r²SCAN relaxation in a fixed cell, 2 runs (64 atoms, 3×3×3 k-mesh, 4 steps): 67 s to 1.7 min each on 16 vCPUs (Intel Xeon).", "r²SCAN single point, 3 runs (64 atoms): from 1.8 min (3×3×3 k-mesh, spin-polarised) to 3.0 min (6×6×6 k-mesh) on 16 vCPUs (Intel Xeon), summing to 6.9 min.", "r²SCAN single point, 2 runs (4 atoms): 4 s (432 k-points) and 8 s (3,456 k-points) on 4 vCPUs (Intel Xeon).", "Together these used 2.7 vCPU-hours.", "Its runs, timed or not, include those on the perfect crystal."]}}